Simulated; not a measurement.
{"material": "R3m KNO₃(11-20) on P6₃/mmc MoS₂(0001)", "family": "junctions of semiconductors and insulators", "design": {"substrate": "MoS2", "film": "KNO3", "fit": 1}, "method": "One abrupt interface between two stoichiometric slabs in vacuum, at 0 K, with the film strained to the substrate. Indices are on the axes of each space group's standard setting. Each crystal was relaxed beforehand in r²SCAN+rVV10 in VASP. The learned potential PET-MAD ranked its faces and endings, and with D3 chose the arrangement, and but for magnetic metals and some other magnets set the film's thinning and inner displacements and each slab's far face, which DFT holds as they are. r²SCAN+rVV10 in our DFT code (PAW, 480 eV, dipole correction) relaxed up to 6 Å on each side of the interface, and the same atoms of each slab alone, for up to three pairs of endings. The values are those of the pair with the highest work of separation less the cost of its two cuts, which is the potential's less what the bare slabs gain in DFT. Band edges are those of the unstrained bulk crystals in HSE06, plus any spin–orbit shift from r²SCAN in VASP, lined up by the atoms' potentials in each slab's middle, and followed to the interface along any field there.", "check_against_measurements": {"summary": "The valence offsets were compared with published measurements on 103 pairs, whatever face was measured, and the conduction offsets on 40, many of them derived from measured gaps. They were 0.91 and 0.93 eV off (root mean square). Half of the valence offsets were within 0.38 eV, but 19 missed by over 1 eV, and the worst by 3.9 eV. Sorted afterwards, those with a face that is said to be made neutral by a partly filled plane, or with a warning of a field, did no better than predicting no change, and those with a gap of over 6 eV were about 1.2 eV off. The work and the dipole are unchecked. About a fifth of the library was added after this comparison: most of its magnets, ordered alloys and semimetals, every crystal of over 24 atoms, and those with Pr, Nd or a noble gas.", "properties": {"valence offset": {"bar": "missed, with a mean error in a change of 0.92 eV, against a bar of 0.35 and 1.76 for predicting no change", "least_change_taken_as_resolved": "0.95 eV"}, "conduction offset": {"bar": "missed, with a mean error in a change of 0.70 eV, against a bar of 0.35 and 1.42 for predicting no change", "least_change_taken_as_resolved": "0.95 eV"}}}, "warnings": ["Nothing tests how far the two crystals would react in time, or whether this interface could be grown. Other faces, endings or oxygen contents can give very different values."], "caution": "Some of these results are doubtful; see the notes after them.", "substrate": {"formula": "MoS2", "space_group": "P6_3/mmc", "lattice_lengths_A": [3.175, 3.175, 12.402], "face": "(0001)", "cells_in_the_ending": 1, "outer_planes_before_relaxing": "S, Mo at 1.6 Å", "on_the_relaxed_bare_face": "each element's outermost atom lies at a depth of 0.0 Å for S and 1.6 Å for Mo", "hse06_gap_eV": 1.45, "r2scan_rvv10_gap_without_spin_orbit_coupling_eV": 1.01, "spin_orbit_coupling_included": true, "bare_ionisation_energy_eV": 5.73, "bare_electron_affinity_eV": 4.29}, "film": {"formula": "KNO3", "space_group": "R3m", "lattice_lengths_A": [5.436, 5.436, 8.236], "face": "(11-20)", "cells_in_the_ending": 1, "outer_planes_before_relaxing": "O, KNO at 1.1 Å, O at 2.2 Å, O at 2.7 Å", "on_the_relaxed_bare_face": "each element's outermost atom lies at a depth of 0.0 Å for O, 0.8 Å for K and 0.9 Å for N", "note": "The lattice lengths are the unstrained crystal's, and the bare levels the strained film's.", "hse06_gap_eV": 5.05, "r2scan_rvv10_gap_without_spin_orbit_coupling_eV": 3.55, "spin_orbit_coupling_included": false, "bare_ionisation_energy_eV": 7.65, "bare_electron_affinity_eV": 2.6}, "fit": "2 cells of KNO₃(11-20) on 6 of MoS₂(0001), with [1-102] along [11-20], in 52.4 Å² and 142 atoms; the film is strained by +1.1% and +0.1% in the plane and +0.3% along its normal", "values": {"valence_offset_eV": -1.96, "conduction_offset_eV": 1.65, "work_of_separation_J_per_m2": 0.22, "shortest_distance_across_A": 3.06, "interface_dipole_eV": -0.04, "alignment": "straddling (type I), with the lower conduction edge in MoS₂ and the higher valence edge in MoS₂"}, "standard_errors": {}, "definitions": {"valence_offset_eV": "The film's valence edge less the substrate's.", "conduction_offset_eV": "The film's conduction edge less the substrate's.", "work_of_separation_J_per_m2": "The energy to part the interface into two relaxed slabs, with the film still strained.", "shortest_distance_across_A": "The shortest distance between an atom of the substrate and one of the film.", "interface_dipole_eV": "How far joining raises the film's levels against the substrate's, from where a common vacuum level puts them."}, "search": ["the learned potential PET-MAD, with D3's dispersion, relaxed 32 placings, and has a work of separation of 0.26 J/m² for this one", "MoS₂ ends, before relaxing and in one cell of its face, in S, Mo at 1.6 Å", "KNO₃ ends, before relaxing and in one cell of its face, in O, KNO at 1.1 Å, O at 2.2 Å, O at 2.7 Å"], "other_endings": [], "bonding": "shortest distance across 3.06 Å (O–S, the film's atom first); contacts within 1.17 times their covalent radii and 0.7 Å of both atoms' shortest: K–S 1.9 per nm² at 3.56 Å", "structure": {"cell_A": [[-6.35, 0.0, 0.0], [1.587, -8.248, 0.0], [0.0, 0.0, 56.0]], "symbols": "S Mo S S Mo S S Mo S S Mo S S Mo S S Mo S S Mo S S Mo S S Mo S S Mo S S Mo S S Mo S S Mo S S Mo S S Mo S S Mo S S Mo S S Mo S S Mo S S Mo S S Mo S S Mo S S Mo S S Mo S O K N O O O K N O O O K N O O O K N O O O K N O O O K N O O O K N O O O K N O O O K N O O O K N O O O K N O O O K N O O O K N O O O K N O O", "substrate_atoms": 72, "positions_from_the_learned_potential_A": [[-1.59, -4.58, 6.88], [-3.18, -3.67, 8.43], [-1.59, -4.58, 9.99], [-3.17, -3.67, 13.04], [-1.59, -4.58, 14.59], [-3.17, -3.67, 16.15], [-1.59, -4.58, 19.24], [-3.17, -3.67, 20.79], [-1.59, -4.58, 22.35], [-3.19, -3.65, 25.38], [-1.6, -4.57, 26.94], [-3.19, -3.64, 28.49], [-3.18, -1.83, 6.88], [-4.76, -0.92, 8.43], [-3.18, -1.83, 9.99], [-4.76, -0.92, 13.04], [-3.17, -1.83, 14.59], [-4.76, -0.92, 16.15], [-3.17, -1.83, 19.24], [-4.76, -0.92, 20.79], [-3.17, -1.83, 22.35], [-4.78, -0.9, 25.37], [-3.19, -1.82, 26.93], [-4.78, -0.9, 28.49], [-4.76, -4.58, 6.88], [-0.0, -3.67, 8.43], [-4.76, -4.58, 9.99], [0.0, -3.67, 13.04], [-4.76, -4.58, 14.59], [0.0, -3.67, 16.15], [-4.76, -4.58, 19.24], [0.0, -3.67, 20.79], [-4.76, -4.58, 22.35], [-0.01, -3.65, 25.38], [-4.77, -4.57, 26.94], [-0.01, -3.65, 28.49], [-0.0, -1.83, 6.88], [-1.59, -0.92, 8.43], [-0.0, -1.83, 9.99], [-1.59, -0.92, 13.04], [0.0, -1.83, 14.59], [-1.59, -0.92, 16.15], [0.0, -1.83, 19.24], [-1.59, -0.92, 20.79], [0.0, -1.83, 22.35], [-1.6, -0.91, 25.38], [-0.01, -1.82, 26.93], [-1.59, -0.9, 28.48], [-0.0, -7.33, 6.88], [-1.59, -6.42, 8.43], [-0.0, -7.33, 9.99], [-1.59, -6.42, 13.04], [0.0, -7.33, 14.59], [-1.59, -6.42, 16.15], [0.0, -7.33, 19.24], [-1.59, -6.42, 20.79], [0.0, -7.33, 22.35], [-1.6, -6.4, 25.38], [-0.0, -7.32, 26.93], [-1.6, -6.41, 28.48], [-3.18, -7.33, 6.88], [-4.76, -6.42, 8.43], [-3.18, -7.33, 9.99], [-4.76, -6.42, 13.04], [-3.17, -7.33, 14.59], [-4.76, -6.42, 16.15], [-3.17, -7.33, 19.24], [-4.76, -6.42, 20.79], [-3.17, -7.33, 22.35], [-4.77, -6.4, 25.38], [-3.19, -7.33, 26.93], [-4.77, -6.4, 28.49], [-2.59, -4.98, 49.12], [-0.6, -6.73, 48.28], [-3.43, -5.13, 48.2], [-4.31, -6.01, 48.27], [-3.36, -4.4, 47.18], [-0.22, -4.42, 46.65], [-3.86, -6.75, 45.56], [-0.56, -4.95, 45.57], [-1.16, -6.05, 45.58], [-0.27, -4.4, 44.49], [-3.31, -4.5, 43.92], [-0.74, -6.73, 42.82], [-3.75, -4.94, 42.82], [-4.59, -5.86, 42.82], [-3.31, -4.5, 41.72], [-0.13, -4.5, 41.19], [-3.91, -6.73, 40.09], [-0.57, -4.94, 40.09], [-1.41, -5.86, 40.09], [-0.13, -4.5, 39.0], [-3.31, -4.5, 38.46], [-0.74, -6.73, 37.36], [-3.75, -4.94, 37.37], [-4.59, -5.86, 37.37], [-3.31, -4.5, 36.27], [-0.27, -4.41, 35.71], [-3.85, -6.75, 34.65], [-0.55, -4.95, 34.62], [-1.15, -6.05, 34.6], [-0.17, -4.43, 33.54], [-3.33, -4.37, 33.06], [-0.5, -6.75, 31.91], [-3.37, -5.13, 32.06], [-4.27, -6.0, 31.96], [-2.49, -5.03, 31.18], [-3.39, -0.86, 49.12], [-1.39, -2.61, 48.28], [-4.23, -1.0, 48.2], [-5.1, -1.89, 48.27], [-4.16, -0.27, 47.18], [-1.01, -0.3, 46.65], [-4.66, -2.63, 45.56], [-1.36, -0.82, 45.57], [-1.96, -1.92, 45.58], [-1.06, -0.28, 44.49], [-4.1, -0.37, 43.92], [-1.53, -2.61, 42.82], [-4.54, -0.82, 42.82], [-5.38, -1.74, 42.82], [-4.1, -0.37, 41.72], [-0.93, -0.37, 41.19], [-4.7, -2.61, 40.09], [-1.37, -0.82, 40.09], [-2.21, -1.74, 40.09], [-0.93, -0.37, 39.0], [-4.1, -0.37, 38.46], [-1.53, -2.61, 37.36], [-4.54, -0.82, 37.37], [-5.38, -1.74, 37.37], [-4.1, -0.37, 36.27], [-1.06, -0.29, 35.7], [-4.65, -2.61, 34.63], [-1.34, -0.84, 34.61], [-1.96, -1.93, 34.6], [-0.95, -0.33, 33.54], [-4.16, -0.27, 33.01], [-1.29, -2.64, 31.88], [-4.15, -1.02, 32.0], [-5.01, -1.9, 31.85], [-3.23, -0.88, 31.15]], "relaxed_positions_A": [[-1.59, -4.58, 6.88], [-3.18, -3.67, 8.43], [-1.59, -4.58, 9.99], [-3.17, -3.67, 13.04], [-1.59, -4.58, 14.59], [-3.17, -3.67, 16.15], [-1.59, -4.58, 19.24], [-3.17, -3.67, 20.79], [-1.59, -4.58, 22.35], [-3.19, -3.65, 25.43], [-1.6, -4.57, 26.99], [-3.19, -3.64, 28.54], [-3.18, -1.83, 6.88], [-4.76, -0.92, 8.43], [-3.18, -1.83, 9.99], [-4.76, -0.92, 13.04], [-3.17, -1.83, 14.59], [-4.76, -0.92, 16.15], [-3.17, -1.83, 19.24], [-4.76, -0.92, 20.79], [-3.17, -1.83, 22.35], [-4.78, -0.9, 25.42], [-3.19, -1.81, 26.98], [-4.78, -0.9, 28.53], [-4.76, -4.58, 6.88], [-0.0, -3.67, 8.43], [-4.76, -4.58, 9.99], [0.0, -3.67, 13.04], [-4.76, -4.58, 14.59], [0.0, -3.67, 16.15], [-4.76, -4.58, 19.24], [0.0, -3.67, 20.79], [-4.76, -4.58, 22.35], [-0.01, -3.66, 25.43], [-4.77, -4.57, 26.99], [-0.02, -3.65, 28.54], [-0.0, -1.83, 6.88], [-1.59, -0.92, 8.43], [-0.0, -1.83, 9.99], [-1.59, -0.92, 13.04], [0.0, -1.83, 14.59], [-1.59, -0.92, 16.15], [0.0, -1.83, 19.24], [-1.59, -0.92, 20.79], [0.0, -1.83, 22.35], [-1.6, -0.9, 25.42], [-0.01, -1.82, 26.97], [-1.59, -0.9, 28.53], [-0.0, -7.33, 6.88], [-1.59, -6.42, 8.43], [-0.0, -7.33, 9.99], [-1.59, -6.42, 13.04], [0.0, -7.33, 14.59], [-1.59, -6.42, 16.15], [0.0, -7.33, 19.24], [-1.59, -6.42, 20.79], [0.0, -7.33, 22.35], [-1.6, -6.4, 25.43], [-0.01, -7.32, 26.97], [-1.59, -6.41, 28.53], [-3.18, -7.33, 6.88], [-4.76, -6.42, 8.43], [-3.18, -7.33, 9.99], [-4.76, -6.42, 13.04], [-3.17, -7.33, 14.59], [-4.76, -6.42, 16.15], [-3.17, -7.33, 19.24], [-4.76, -6.42, 20.79], [-3.17, -7.33, 22.35], [-4.77, -6.4, 25.43], [-3.19, -7.32, 26.98], [-4.77, -6.4, 28.54], [-2.61, -4.99, 49.09], [-0.62, -6.74, 48.25], [-3.45, -5.13, 48.18], [-4.33, -6.02, 48.25], [-3.38, -4.4, 47.15], [-0.24, -4.43, 46.63], [-3.88, -6.76, 45.53], [-0.58, -4.95, 45.54], [-1.18, -6.05, 45.55], [-0.29, -4.4, 44.46], [-3.33, -4.5, 43.89], [-0.76, -6.74, 42.79], [-3.77, -4.95, 42.79], [-4.61, -5.87, 42.79], [-3.33, -4.5, 41.69], [-0.15, -4.5, 41.16], [-3.93, -6.74, 40.06], [-0.59, -4.95, 40.06], [-1.43, -5.87, 40.06], [-0.16, -4.5, 38.97], [-3.33, -4.5, 38.43], [-0.76, -6.74, 37.33], [-3.77, -4.95, 37.34], [-4.61, -5.87, 37.34], [-3.33, -4.5, 36.24], [-0.28, -4.41, 35.69], [-3.86, -6.75, 34.64], [-0.55, -4.96, 34.6], [-1.15, -6.06, 34.58], [-0.16, -4.44, 33.53], [-3.32, -4.35, 33.05], [-0.48, -6.76, 31.89], [-3.35, -5.13, 32.07], [-4.24, -6.01, 31.99], [-2.47, -5.04, 31.18], [-3.41, -0.86, 49.09], [-1.41, -2.61, 48.25], [-4.25, -1.01, 48.18], [-5.12, -1.89, 48.25], [-4.18, -0.28, 47.15], [-1.03, -0.3, 46.63], [-4.68, -2.63, 45.53], [-1.38, -0.83, 45.54], [-1.98, -1.93, 45.55], [-1.08, -0.28, 44.46], [-4.12, -0.38, 43.89], [-1.55, -2.61, 42.79], [-4.56, -0.82, 42.79], [-5.4, -1.74, 42.79], [-4.12, -0.38, 41.69], [-0.95, -0.38, 41.16], [-4.72, -2.61, 40.06], [-1.39, -0.82, 40.06], [-2.23, -1.74, 40.06], [-0.95, -0.38, 38.97], [-4.12, -0.38, 38.43], [-1.55, -2.61, 37.33], [-4.56, -0.82, 37.34], [-5.4, -1.74, 37.34], [-4.12, -0.38, 36.24], [-1.08, -0.29, 35.69], [-4.67, -2.61, 34.63], [-1.34, -0.85, 34.6], [-1.96, -1.94, 34.58], [-0.94, -0.34, 33.53], [-4.15, -0.26, 33.01], [-1.27, -2.64, 31.88], [-4.13, -1.02, 32.02], [-4.99, -1.92, 31.9], [-3.22, -0.9, 31.16]], "largest_force_eV_per_A": 0.052}, "notes_on_the_results": {"warnings": ["The calculated cell of KNO₃ differs in shape from its measured one by over 5%, so the fit and the strains may not be the real crystal's.", "In the joined cell, through much of the slab of KNO₃, some distances between neighbours have changed by about 0.4 Å beyond any strain, so it may no longer have the structure that is named."]}, "run_times": ["structure search with the learned potential PET-MAD and D3 (142 atoms): 323 s on 16 vCPUs (Intel Xeon).", "r²SCAN+rVV10 potentials and edges of a bulk crystal in our DFT code, 2 runs (5 to 6 atoms): 4 to 5 s each on 16 vCPUs (AMD EPYC, Intel Xeon).", "HSE06 band edges of a bulk crystal in our DFT code, 2 runs (5 to 6 atoms): 6 to 14 s each on 16 vCPUs (AMD EPYC).", "r²SCAN+rVV10 relaxation of a slab in our DFT code, 3 runs (70 to 142 atoms): 24 to 203 s each on 16 vCPUs (AMD EPYC).", "r²SCAN+rVV10 single point of a slab in our DFT code, 3 runs (70 to 142 atoms): 32 to 136 s each on 16 vCPUs (AMD EPYC, Intel Xeon)."]}